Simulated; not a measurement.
{"formula": "K3Pm3ZrS8", "space_group": "R-3m", "property": "refractive index and optical absorption", "method": {"name": "r²SCAN+rVV10 by independent particles, moved to HSE06's gap, without excitons, local fields, phonons or spin–orbit coupling", "program": "our DFT code", "known_error": "We have no test with 4f electrons held in the core, and in our tests on 54 other crystals with direct gaps over 1.2 eV, it missed the refractive index measured below the gap by 3% on average."}, "notes": ["The 4f electrons of Pm are held in the core, so every transition from or to them is missing, and the real crystal can absorb light below these onsets.", "The onsets share the error of HSE06's gap. In our tests on six semiconductors with 4f electrons in the core, HSE06's gap was narrower than the measured one, mostly an edge of absorption, by 0.35 eV on average and by up to 0.6.", "The remaining notes are on the crystal's structure and ground state.", "Pm is calculated as trivalent, with its 4f electrons held in the core, so their moment and levels are left out. Its PAW file is pslibrary's, regenerated with an added f projector that was set by agreement with VASP.", "The gap in r²SCAN+rVV10 is usually too narrow, but the 4f levels that are left out, above all Pr's and Tb's, can really lie inside a wide gap, and make the real one narrower still."], "values": {"refractive_index_at_long_wavelengths": 2.23, "electronic_permittivity": 4.96, "refractive_index_at_589_nm": 2.37, "refractive_index_at_589_nm_by_polarisation": {"across c": 2.45, "along c": 2.22}, "birefringence_at_long_wavelengths": 0.173, "birefringence_at_589_nm": 0.231, "abbe_number": null, "onset_of_direct_absorption_at_1_per_μm_eV": 3.1, "onset_above_band_gap_eV": 0.39, "onset_of_direct_absorption_at_10_per_μm_eV": 3.49, "direct_absorption_at_589_nm_per_μm": 0, "efficiency_of_an_ideal_solar_cell_0.5_μm_thick_by_direct_absorption_percent": 3.6}, "structure": {"cell": {"a": 8.081, "c": 22.139}, "sites": [["K", "9d", 0.5, 0, 0.5], ["Pm", "9e", 0.5, 0, 0], ["Zr", "3a", 0, 0, 0], ["S", "6c", 0, 0, 0.2634], ["S", "18h", 0.1548, 0.8452, 0.0658]], "relaxed_in": "r²SCAN+rVV10", "starting_structure": "a calculated one from the Alexandria database"}, "ground_state": {"method": "r²SCAN+rVV10", "program": "our DFT code", "energy_above_hull_meV_per_atom": 19, "magnetic_order_without_4f_moments": "none"}, "notes_on_the_results": {"notes": ["Every transition is moved up by 0.58 eV, which makes the least direct gap 2.71 eV, as in HSE06. That is also its band gap.", "The transition across r²SCAN+rVV10's least direct gap, at Γ, is weak: its Kane energy 2|p|²/m is 0.03 eV, as a mean over polarisations (0.04 across c and 0.00 along c). That is summed over the 2 transitions within about 0.03 eV of the lowest. The first transition at that point whose mean Kane energy is 1 eV or more lies 0.59 eV higher.", "Direct absorption that is under 1 per μm, but can still matter in a thick piece, begins at the least direct gap of 2.71 eV.", "Some polarisation reaches 1 per μm at 3.07 eV, and at 3.31 eV all of them do, a spread of 0.24 eV. By axis, it is first reached at 3.07 eV across c and 3.31 eV along c.", "Up to 10 eV, the mean ε₂, smoothed by 0.1 eV, has peaks of 6.6 at 4.0 eV, 3.8 at 5.1 eV and 7.6 at 7.1 eV.", "The mean index rises by 0.1341 from 656 to 486 nm, for an Abbe number of 10.2, which doesn't count, since the crystal absorbs at or near those wavelengths.", "Sunlight (AM1.5G) offers 3.9 mA/cm² above the band gap of 2.71 eV, of which a film 500 nm thick on a mirror, with no reflection at its front, absorbs 1.7. With only the radiative loss of a perfect absorber with that gap, a film's efficiency would be 3.6%."]}, "run_times": {"this_property": ["Our DFT code, HSE06 single point with band energies (15 atoms, 25 k-points, bands at 3 k-points): 2.1 min on 16 vCPUs (Intel Xeon).", "Our DFT code, r²SCAN+rVV10 single point with independent-particle optics (15 atoms, 50 k-points, 155 bands, k·p interpolation between the k-points): 2.4 min on 4 vCPUs (Intel Xeon).", "Our DFT code, r²SCAN+rVV10 single point with independent-particle optics (15 atoms, 50 k-points, 1 k-point for the optics, 48 empty bands): 55 s on 4 vCPUs (Intel Xeon).", "Together these used 46 vCPU-minutes."]}}